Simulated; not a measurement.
{"formula": "Rb2CaCdAs2", "space_group": "P-4m2", "property": "spin–orbit splittings at the band edges", "method": {"name": "r²SCAN with spin–orbit coupling", "program": "dft", "known_error": "In our tests on 11 semiconductors with no atom heavier than tellurium, r²SCAN's split-off energies were typically 5% under the measured ones (in Carrier and Wei, arXiv:cond-mat/0403409), while its gaps are usually too narrow, and its spin splittings have had only one test against measurement (Sakano et al., arXiv:1205.3005)."}, "notes": ["The bands, and so the gap, were made self-consistent with spin–orbit coupling, with no atom moved."], "caution": "The crystal's structure or ground state is in some doubt; see the notes after the results.", "structure": {"cell": {"a": 4.782, "c": 8.101}, "sites": [["Rb", "2g", 0, 0.5, 0.3605], ["Ca", "1a", 0, 0, 0], ["Cd", "1b", 0.5, 0.5, 0], ["As", "2g", 0, 0.5, 0.8036]], "relaxed_in": "r²SCAN+rVV10", "starting_structure": "a calculated one from the Open Quantum Materials Database"}, "values": {"r²SCAN_gap_without_the_coupling_eV": 1.05, "r²SCAN_gap_with_the_coupling_eV": 0.97, "valence_top_at": "Z", "conduction_bottom_at": "Γ", "valence_spin_splitting_meV": 0, "valence_spin_splitting_coefficient_α_eV_Å": "under 0.05", "conduction_spin_splitting_meV": 0, "conduction_spin_splitting_coefficient_α_eV_Å": "under 0.05"}, "ground_state": {"method": "r²SCAN+rVV10", "program": "dft", "energy_above_hull_meV_per_atom": 0, "magnetic_order": "none"}, "notes_on_the_results": {"notes": ["Without the coupling, neither edge is a threefold level that lies clear of the other bands, so no split-off energy is given.", "Spins at the valence edge: the band's two branches lie within 1 meV of each other. Near Z they have no splitting that is linear in k, or one with a coefficient under 0.05 eV Å. The fit gives about 0.033, which is too small to be resolved here.", "Spins at the conduction edge: the band's two branches lie within 1 meV of each other. Near Γ they have no splitting that is linear in k, or one with a coefficient under 0.05 eV Å. The fit gives about 0.040, which is too small to be resolved here.", "The remaining notes are on the crystal's structure and ground state.", "At its size, the gap in r²SCAN+rVV10 is typically 20 to 40% too narrow, by our tests, and can be under half the real one."]}, "run_times": {"this_property": ["r²SCAN single point, 2 runs (6 atoms): 10 s (75 k-points) and 20 s (192 k-points) on 4 vCPUs (Intel Xeon).", "r²SCAN single point with band energies, 2 runs (6 atoms, 75 k-points): 14 s (bands at 12 k-points) and 20 s (bands at 59 k-points) on 4 vCPUs (Intel Xeon).", "r²SCAN+SOC single point with band energies (6 atoms, 75 k-points, with a search for the band edges over many further k-points): 23 s on 16 vCPUs (Intel Xeon).", "Together these used 10 vCPU-minutes."]}}